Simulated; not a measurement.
{"reaction": "WF3(OH)3 → WF2(OH)3 + F", "what": "Loss of F from trifluorotrihydroxotungsten as a radical, in the gas", "ligands": {"OH": "hydroxo"}, "about": "Each species is calculated as one uncharged molecule in vacuum, in its lowest form found, whatever its form in a real solid, liquid or vapour. Molecules are chosen to fill series, and some have never been made.", "series": ["Loss of F from WFₙ(OH)₆₋ₙ as a radical, in the gas"], "method": {"program": "The DFT code, in Gaussian basis sets, with all electrons and scalar relativity (X2C).", "structures": "Shapes, conformers and spins were searched with the learned potential OrbMol-v2. The lowest few of each spin were then relaxed in PBE0-D3(BJ), which also gave the harmonic vibrations. That used x2c-TZVPPall on C and H, and the energies' basis on other atoms.", "energies": "Single points on those structures, each with a search for lower electronic states, in x2c-TZVPPall (quadruple zeta from K on) with added diffuse functions, and with no counterpoise correction. Open shells are unrestricted, and so is a singlet where that lowers it. Each species has the spin that is lowest in ωB97M-V, which is the main method. ωB97M(2) is a double hybrid. Its second-order term can fail badly for a partly filled d shell, above all in the first row.", "CCSD(T)": "On restricted Hartree–Fock orbitals, in x2c-TZVPPall, plus MP2's change on going to x2c-QZVPPall with added diffuse functions. Hf to Hg instead have cc-pwCVTZ-PP and cc-pwCVQZ-PP, with core potentials. The valence is correlated, with any shells just under it, and the rest is frozen. It isn't extrapolated to a complete basis.", "thermal_terms": "An ideal gas at 1 bar, of rigid rotors with PBE0-D3(BJ)'s unscaled harmonic vibrations. The entropy of modes under about 100 cm⁻¹ is damped by Grimme's formula. Only one conformer counts, so entropies and free energies of floppy molecules are rough. All the methods share these terms, and the spin–orbit shift.", "charges_and_bond_orders": "Intrinsic charges and spin populations come from the DFT code's own form of intrinsic atomic orbitals, and bond orders are Wiberg–Mayer indices in similar orbitals.", "spin_orbit_coupling": "Its shift is that of self-consistent two-component PBE0, in a triple-zeta basis with spin–orbit core potentials on heavy atoms. A light degenerate radical has its first-order lowering instead, and a free F, Cl or Br atom has its hydride's shift plus that lowering (an atom's from the DFT code's built-in PBE atom)."}, "check_against_measurements": "On 30 measured transition metals' bond enthalpies (nearly all to F, Cl or methyl, and none of them to Zr or Hf), ωB97M-V is off by a mean of 18 kJ/mol (4.8%), and passes the marks that were set beforehand. Its changes between like molecules are 23% off, and 47 of the 49 clear ones have the right sign. The other methods' mean errors are PBE0-D3(BJ) 3.7%, r²SCAN-D4 6.2%, ωB97M(2) 5.3%, CCSD(T) 3.8% on 25. CCSD(T)'s leaves out 1 case with a free Cu atom or opposed spins, withheld by a rule made after this check showed that such values can be far off.", "check_of_the_search": "Of 139 random reactions that were searched again, with 2.5 times the effort and other random starts, 0 of 263 species and 2 of 32 saddles came out over 4 kJ/mol lower. The largest fall in a barrier was 41 kJ/mol (13%). The reaction enthalpies moved by a mean of 0.1 kJ/mol (0.04%). That leaves out 1 whose repeat hadn't ended.", "products_less_reactants": {"enthalpy_at_298_K_kJ_per_mol": {"ωB97M-V": 446.1, "PBE0-D3(BJ)": 448.8, "r²SCAN-D4": 488.9, "ωB97M(2)": 454.2, "CCSD(T)": 454.8}, "agreement": "The 5 values agree on its sign. They span 43 kJ/mol, or 10% of ωB97M-V's.", "its_parts_kJ_per_mol": {"ωB97M-V electronic energy": 452.7, "spin–orbit shift": -4.8, "PBE0-D3(BJ) zero-point energy": -5.2, "heating to 298 K": 3.4}, "PBE0-D3(BJ)_entropy_at_298_K_J_per_mol_K": 154, "ωB97M-V_Gibbs_energy_at_1_bar_kJ_per_mol": {"298 K": 400, "500 K": 369, "700 K": 339}, "D3(BJ)_dispersion's_part_of_PBE0's_value_kJ_per_mol": 3.0}, "the_broken_bond_in_PBE0-D3(BJ)": {"ligand": "F", "distances_Å": {"W–F": 1.874}, "bond_order": 0.7, "relaxed_force_constant_N_per_m": 392, "ligand's_intrinsic_charge_e": -0.49, "ligand's_Bader_charge_e": -0.65, "electronic_energy_to_part_the_unrelaxed_fragments_kJ_per_mol": 560, "their_relaxation_afterwards_kJ_per_mol": {"the rest": -104, "the ligand": 0}}, "ceilings_on_the_rate": {"method": "A rough ceiling, as no path was searched: the equilibrium constant, times the rate at which the two products would rejoin if every collision of hard spheres 5 Å across did so, and at most kT/h. A barrier to rejoining, a change of spin or the need to line up makes the real rate lower, perhaps by powers of ten. It's the forward rate alone, in the high-pressure limit, so a small molecule at a reactor's pressure can be far slower, and a surface far faster. The rates aren't checked against measurements, and an error of 10 kJ/mol changes one 8-fold at 300 °C. The methods share their entropies, whose error can be tenfold too, and isn't in the spread.", "200 °C": {"log10_of_the_rate_per_s": {"ωB97M-V": -31.3, "PBE0-D3(BJ)": -31.6, "r²SCAN-D4": -36.0, "ωB97M(2)": -32.2, "CCSD(T)": -32.2}, "spread_across_methods_in_powers_of_ten": 4.7, "in_ωB97M-V": {"set_by": "the products' parting", "ΔH_kJ_per_mol": 446, "log10_of_the_prefactor_of_exp(−ΔH/RT)_per_s": 17.9}}, "300 °C": {"log10_of_the_rate_per_s": {"ωB97M-V": -22.7, "PBE0-D3(BJ)": -23.0, "r²SCAN-D4": -26.6, "ωB97M(2)": -23.5, "CCSD(T)": -23.5}, "spread_across_methods_in_powers_of_ten": 3.9, "in_ωB97M-V": {"set_by": "the products' parting", "ΔH_kJ_per_mol": 445, "log10_of_the_prefactor_of_exp(−ΔH/RT)_per_s": 17.9}}, "400 °C": {"log10_of_the_rate_per_s": {"ωB97M-V": -16.7, "PBE0-D3(BJ)": -17.0, "r²SCAN-D4": -20.1, "ωB97M(2)": -17.4, "CCSD(T)": -17.4}, "spread_across_methods_in_powers_of_ten": 3.3, "in_ωB97M-V": {"set_by": "the products' parting", "ΔH_kJ_per_mol": 445, "log10_of_the_prefactor_of_exp(−ΔH/RT)_per_s": 17.8}}}, "species": [{"species": "WF3(OH)3", "name": "trifluorotrihydroxotungsten", "formula": "H3F3O3W", "spin": "singlet", "starts_relaxed": {"by the learned potential": 32, "by DFT, until clearly higher": 3}, "in_PBE0-D3(BJ)": {"bonds_to_the_centre": [{"ligand": "F", "count": 3, "distances_Å": {"W–F": 1.874}, "bond_order": 0.7, "relaxed_force_constant_N_per_m": 392, "ligand's_intrinsic_charge_e": -0.49}, {"ligand": "OH", "count": 3, "distances_Å": {"W–O": 1.862}, "bond_order": 1.01, "relaxed_force_constant_N_per_m": 411, "ligand's_intrinsic_charge_e": -0.27}], "angles_degrees": {"F–W–F": [86], "F–W–O": [84, 99, 168], "O–W–O": [92]}, "centre's_charge_e": {"intrinsic": 2.28, "Bader": 3.4}, "dipole_moment_D": 2.2, "highest_filled_level_eV": -10.25, "orbital_gap_eV": 7.13, "zero_point_energy_kJ_per_mol": 127.7, "entropy_at_298_K_J_per_mol_K": 390, "strongest_harmonic_infrared_bands_[cm⁻¹,km/mol]": [[468, 152], [644, 690], [684, 544], [766, 180], [3895, 674]], "atoms_Å": "W 0.000 0.000 0.000; F -1.330 -0.219 -1.302; F 1.202 -0.009 -1.437; F -0.171 1.834 -0.344; O 1.163 0.559 1.342; H 1.289 1.479 1.584; O 0.514 -1.779 0.186; H 1.227 -2.181 -0.316; O -1.412 -0.199 1.198; H -2.301 -0.445 0.932"}}, {"species": "WF2(OH)3", "name": "difluorotrihydroxotungsten", "formula": "H3F2O3W", "spin": "doublet", "⟨S²⟩_in_ωB97M-V": 0.753, "starts_relaxed": {"by the learned potential": 40, "by DFT, until clearly higher": 4}, "in_PBE0-D3(BJ)": {"bonds_to_the_centre": [{"ligand": "F", "count": 1, "distances_Å": {"W–F": 1.83}, "bond_order": 0.8, "relaxed_force_constant_N_per_m": 494, "ligand's_intrinsic_charge_e": -0.45}, {"ligand": "F", "count": 1, "distances_Å": {"W–F": 1.932}, "bond_order": 0.6, "relaxed_force_constant_N_per_m": 341, "ligand's_intrinsic_charge_e": -0.57}, {"ligand": "OH", "count": 2, "distances_Å": {"W–O": 1.868}, "bond_order": 1.01, "relaxed_force_constant_N_per_m": 445, "ligand's_intrinsic_charge_e": -0.32}, {"ligand": "OH", "count": 1, "distances_Å": {"W–O": 1.889}, "bond_order": 0.98, "relaxed_force_constant_N_per_m": 430, "ligand's_intrinsic_charge_e": -0.34}], "angles_degrees": {"F–W–F": [94], "F–W–O": [84, 85, 98, 120, 122, 168], "O–W–O": [88, 90, 117]}, "centre's_charge_e": {"intrinsic": 2.02, "Bader": 2.91}, "centre's_intrinsic_spin_population": 0.89, "dipole_moment_D": 1.32, "highest_filled_level_eV": -6.08, "orbital_gap_eV": 3.53, "zero_point_energy_kJ_per_mol": 122.5, "entropy_at_298_K_J_per_mol_K": 386, "strongest_harmonic_infrared_bands_[cm⁻¹,km/mol]": [[689, 153], [712, 343], [778, 143], [881, 161], [3801, 183]], "atoms_Å": "W 0.000 0.000 0.000; F 0.921 -0.094 1.578; F -0.378 -1.894 -0.051; O -1.858 0.183 -0.069; H -2.327 -0.659 -0.017; O 0.879 -0.290 -1.634; H 0.937 -1.223 -1.873; O 0.188 1.856 -0.297; H 0.845 2.182 -0.919"}}, {"species": "F", "name": "fluorine atom", "formula": "F", "smiles": "[F]", "spin": "doublet", "⟨S²⟩_in_ωB97M-V": 0.752}], "run_times": ["search over shapes, conformers and spins, with the learned potential OrbMol-v2, 2 runs (9 to 10 atoms): 54 to 58 s each on 4 vCPUs (AMD EPYC, Intel Xeon).", "PBE0-D3(BJ) relaxations and vibrations, in the DFT code (10 atoms): 318 s on 8 vCPUs (AMD EPYC).", "single points in four functionals, with PBE0's charges and bond orders, in the DFT code (10 atoms): 100 s on 8 vCPUs (AMD EPYC).", "PBE0-D3(BJ) relaxations and vibrations, in the DFT code, 2 runs (1 to 9 atoms): 4 to 1,860 s each on 4 vCPUs (AMD EPYC).", "single points in four functionals, with PBE0's charges and bond orders, in the DFT code, 2 runs (1 to 9 atoms): 3 to 180 s each on 4 vCPUs (AMD EPYC).", "PBE0 single points without and with spin–orbit coupling, in the DFT code, 3 runs (2 to 10 atoms): 3 to 64 s each on 4 vCPUs (AMD EPYC).", "CCSD(T) in a triple-zeta basis, and MP2 in a quadruple-zeta one, in the DFT code, 2 runs (9 to 10 atoms): 158 to 524 s each on 16 vCPUs (AMD EPYC).", "CCSD(T) in a triple-zeta basis, and MP2 in a quadruple-zeta one, in the DFT code (1 atoms): 4 s on 4 vCPUs (AMD EPYC).", "PBE0-D3(BJ) single points of the two unrelaxed fragments, in the DFT code (9 atoms): 21 s on 4 vCPUs (AMD EPYC)."]}